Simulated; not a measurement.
{"material": "amorphous SiO₂/largely crystalline HfO₂ with an oxide layer of 75% Ta and 25% Mg", "family": "dipole layers between amorphous silica and largely crystalline hafnia", "design": {"dopant": "Mg", "codopant": "Ta", "share": 75}, "added_cations_1e14_per_cm2": {"Mg": 1.81, "Ta": 5.44}, "method": "Learned potentials made this structure. NEP89 quenched the two films, and PET-MAD relaxed them, and then, with every mass set to 25 u, melted the middle of the stack at 5000 K, held it at 3200 K for 4.5 ps, cooled it to 1400 K in 9 ps and then to 100 K, and relaxed it. r²SCAN at 500 eV (PAW, Γ point, dipole correction) then relaxed it for up to 12 steps, towards 0.12 eV/Å. Atoms tagged 0 stayed where the potentials put them, and those tagged 2 moved as one body. The undoped stacks' and crystalline oxides' values were calculated beforehand in the DFT code, with the same PAW files. A threshold shift is the vacuum step of a blank, which is the same stack with a layer of HfO₂, less this stack's.", "check_against_measurements": "This method missed its check: for six elements, differences between mean shifts were 0.32 V off, where 0.25 was allowed and predicting no change gives 0.44. That supports a large change's direction, and not its size. The other quantities are unchecked.", "limits": "There is no silicon channel, gate metal or fixed charge, and the layer was put at the interface by hand. The potentials have no explicit long-range electrostatics. PET-MAD's energies favour large dipoles more than r²SCAN's do, so it probably exaggerates differences between layers. The slab's free faces can set its gap. The melt's height is fixed by an assumed volume for each oxide, which the added thickness mostly repeats.", "note": "This is one small glass. Its step scatters from glass to glass by 0.6 to 1.2 V, depending on the layer, so only the mean of many is a prediction. A state's shares are as the DFT code divides it among the atoms, and another division would give other shares.", "zero_of_the_shifts": "The blank only adds HfO₂ to HfO₂, which should shift nothing, yet its vacuum step lies 0.26 ± 0.05 V from that of the stack with no layer, for an unknown cause. So the zero of these shifts is unsure by about that much, and those from the blank were mostly more negative than the measured ones. This layer's mean shift is negative from the blank and positive from the stack with no layer, so the calculation doesn't show which way it moves a threshold.", "threshold_shift_of_all_cells_V": {"mean": -0.148, "standard_error": 0.067, "cells": 127, "mean_from_the_stack_with_no_layer": 0.116}, "r2SCAN": {"vacuum_step_hafnia_less_silica_eV": -1.581, "slab_gap_eV": 4.195, "highest_filled_state_shares": {"O": 0.96, "Si": 0.0, "Hf": 0.01, "Mg": 0.01, "Ta": 0.02}, "lowest_empty_state_shares": {"O": 0.38, "Si": 0.0, "Hf": 0.6, "Mg": 0.0, "Ta": 0.01}, "threshold_shift_V": 0.554, "largest_force_left_eV_per_angstrom": 0.099, "dopants": {"Mg": {"effective_coordination_number": 4.2, "oxygen_bond_angstrom": 2.054, "share_of_its_oxygens_on_Si": 0.44, "share_of_its_oxygens_on_Hf": 0.33}, "Ta": {"effective_coordination_number": 4.83, "oxygen_bond_angstrom": 1.931, "share_of_its_oxygens_on_Si": 0.28, "share_of_its_oxygens_on_Hf": 0.4}}, "Si_O_Si_bridges": 44, "oxygens_on_one_Si": 8, "O_O_bonds": 0}, "structure_from_the_learned_potentials": {"cell_angstrom": [10.5, 10.5, 29.0], "elements": "O Si O Si O O O O O O Si O Si O O O O Si O Si O O O Si O O Si O O O O Si Si Si O O Si O Si O O O O O O O Si Si Si O Si O Si Si O Si O O O O Si O Si Si O O O O O O Si O O Hf O O O O O O O Hf O O Hf O O Hf Hf Hf Hf O O O O O Hf O O O O O Hf O Hf Hf Hf O Hf O Hf Hf O O O Hf O Hf Hf O O O O Hf O O O O O O Hf O O Hf O O Hf O O Hf Hf O O O O Mg O O Mg O O O Ta Ta O Ta O O O Ta O Ta O O O O O Ta O", "tags": "1000110001011011010110111001100111110001110011100010011110000100000001001121121222111222111222112121122121211221121121122122122221122211211222111111111111111111111111111", "positions_angstrom": [[1.576, 3.506, 9.802], [8.499, 0.38, 6.254], [6.005, 5.307, 7.846], [9.253, 5.872, 6.789], [5.769, 2.226, 11.732], [7.071, 3.752, 9.604], [2.183, 1.842, 8.035], [8.112, 10.235, 7.697], [0.698, 2.908, 6.114], [5.861, 9.083, 9.174], [9.8, 2.844, 6.961], [8.451, 5.883, 10.407], [1.031, 2.082, 9.147], [5.594, 0.103, 7.227], [2.91, 0.68, 18.289], [6.657, 10.168, 11.754], [1.512, 9.627, 7.703], [4.554, 9.01, 10.149], [10.091, 1.973, 8.298], [9.136, 7.176, 9.706], [4.34, 3.868, 9.51], [7.318, 10.379, 5.242], [6.618, 1.021, 9.55], [3.546, 6.644, 11.702], [4.403, 0.034, 10.742], [7.854, 5.862, 5.956], [1.434, 7.113, 5.94], [9.138, 10.46, 11.452], [3.075, 8.58, 9.581], [1.994, 0.681, 5.674], [9.397, 4.352, 7.327], [8.007, 9.317, 11.512], [0.174, 0.417, 11.626], [9.595, 2.97, 12.831], [4.737, 7.774, 11.271], [4.467, 5.768, 12.739], [5.011, 2.874, 6.039], [5.503, 6.865, 5.739], [4.252, 7.87, 5.746], [8.21, 8.463, 10.122], [10.222, 7.33, 13.074], [0.898, 0.956, 10.282], [9.069, 6.907, 8.052], [4.816, 9.271, 5.031], [0.093, 7.494, 10.443], [2.217, 7.364, 12.255], [2.978, 4.139, 10.361], [2.5, 8.381, 8.095], [2.096, 2.129, 6.43], [8.59, 2.023, 6.231], [0.71, 7.92, 11.948], [5.71, 4.23, 5.458], [5.738, 3.947, 8.722], [7.829, 4.454, 10.849], [6.639, 4.778, 11.928], [5.834, 0.815, 10.972], [9.063, 3.547, 11.392], [1.685, 7.072, 7.559], [0.053, 6.23, 5.821], [9.991, 10.393, 5.948], [1.025, 9.971, 6.173], [2.969, 5.766, 10.455], [6.66, 10.376, 8.409], [6.28, 5.552, 6.245], [3.852, 8.416, 7.213], [5.303, 1.534, 5.157], [3.381, 3.003, 6.005], [5.571, 2.79, 7.583], [1.128, 8.597, 5.345], [0.124, 1.7, 12.64], [5.718, 0.02, 5.604], [2.946, 6.941, 5.254], [1.075, 5.382, 20.334], [6.61, 6.534, 19.863], [6.385, 9.27, 22.15], [2.046, 6.501, 15.304], [2.136, 6.003, 18.006], [6.383, 4.023, 22.151], [6.721, 2.766, 18.445], [8.136, 3.697, 23.962], [8.135, 8.948, 23.963], [4.633, 5.137, 22.444], [8.095, 7.805, 19.645], [0.576, 4.075, 16.607], [10.055, 1.184, 19.752], [9.884, 9.271, 22.146], [1.142, 1.255, 23.909], [8.134, 10.386, 22.436], [0.913, 4.141, 18.65], [2.99, 1.779, 19.891], [7.41, 2.316, 15.284], [9.887, 1.296, 21.955], [4.636, 1.255, 23.909], [2.881, 4.024, 22.152], [4.814, 2.701, 19.901], [9.603, 2.863, 18.662], [4.635, 10.385, 22.437], [8.162, 0.512, 20.242], [1.132, 3.695, 23.969], [0.021, 0.018, 18.074], [3.475, 8.097, 18.677], [6.384, 6.547, 21.96], [2.884, 7.801, 23.541], [9.768, 5.553, 18.399], [2.884, 2.548, 23.536], [4.838, 3.98, 18.27], [9.884, 2.55, 23.537], [4.556, 8.522, 16.157], [0.043, 0.195, 16.059], [1.13, 8.948, 23.963], [1.134, 5.135, 22.444], [9.834, 6.858, 19.885], [1.704, 1.241, 15.56], [2.887, 1.301, 21.949], [9.001, 1.39, 16.005], [2.726, 6.637, 19.817], [4.63, 3.695, 23.965], [8.179, 4.176, 18.159], [1.899, 9.529, 18.586], [9.887, 4.02, 22.15], [8.127, 1.258, 23.907], [1.011, 7.939, 19.742], [1.14, 6.507, 23.913], [1.133, 10.387, 22.436], [6.496, 5.441, 18.2], [2.889, 6.551, 21.957], [2.883, 9.275, 22.154], [9.884, 6.547, 21.959], [8.136, 6.507, 23.915], [9.772, 6.357, 15.444], [6.246, 1.121, 19.712], [6.382, 1.297, 21.951], [4.635, 8.944, 23.963], [6.385, 7.799, 23.541], [4.408, 2.863, 16.647], [8.045, 5.233, 20.315], [9.884, 7.803, 23.539], [4.6, 5.68, 20.086], [4.465, 5.79, 16.71], [6.382, 2.55, 23.534], [8.136, 5.137, 22.442], [4.634, 6.504, 23.919], [8.253, 2.462, 13.56], [4.592, 0.191, 20.383], [10.349, 4.141, 13.681], [6.373, 6.692, 12.66], [6.16, 0.694, 15.405], [6.246, 10.272, 18.143], [6.233, 5.409, 15.665], [1.083, 2.589, 20.02], [4.099, 2.113, 13.774], [5.848, 3.85, 14.418], [3.12, 7.193, 16.704], [5.019, 3.659, 12.748], [2.393, 4.012, 14.72], [8.818, 7.687, 14.472], [7.548, 8.633, 15.916], [3.294, 3.59, 11.839], [2.878, 3.619, 18.68], [6.089, 9.628, 16.414], [7.215, 6.549, 14.429], [0.712, 5.104, 15.114], [1.76, 8.778, 16.765], [0.918, 9.55, 12.073], [1.218, 0.077, 20.35], [7.848, 8.233, 12.709], [9.812, 9.281, 14.914], [3.136, 2.454, 15.289], [7.742, 4.073, 16.244]]}, "structure_after_r2SCAN": {"cell_angstrom": [10.5, 10.5, 29.0], "elements": "O Si O Si O O O O O O Si O Si O O O O Si O Si O O O Si O O Si O O O O Si Si Si O O Si O Si O O O O O O O Si Si Si O Si O Si Si O Si O O O O Si O Si Si O O O O O O Si O O Hf O O O O O O O Hf O O Hf O O Hf Hf Hf Hf O O O O O Hf O O O O O Hf O Hf Hf Hf O Hf O Hf Hf O O O Hf O Hf Hf O O O O Hf O O O O O O Hf O O Hf O O Hf O O Hf Hf O O O O Mg O O Mg O O O Ta Ta O Ta O O O Ta O Ta O O O O O Ta O", "tags": "1000110001011011010110111001100111110001110011100010011110000100000001001121121222111222111222112121122121211221121121122122122221122211211222111111111111111111111111111", "positions_angstrom": [[1.577, 3.469, 9.819], [8.499, 0.38, 6.254], [6.005, 5.307, 7.846], [9.253, 5.872, 6.789], [5.807, 2.19, 11.72], [7.082, 3.732, 9.575], [2.183, 1.842, 8.035], [8.112, 10.235, 7.697], [0.698, 2.908, 6.114], [5.868, 9.072, 9.158], [9.8, 2.844, 6.961], [8.512, 5.826, 10.396], [1.028, 2.056, 9.147], [5.594, 0.103, 7.227], [2.828, 0.639, 18.199], [6.692, 10.132, 11.756], [1.512, 9.627, 7.703], [4.563, 8.992, 10.138], [10.091, 1.973, 8.298], [9.16, 7.137, 9.703], [4.353, 3.851, 9.523], [7.318, 10.379, 5.242], [6.635, 1.004, 9.556], [3.564, 6.612, 11.667], [4.428, 0.005, 10.753], [7.854, 5.862, 5.956], [1.434, 7.113, 5.94], [9.173, 10.365, 11.452], [3.077, 8.578, 9.577], [1.994, 0.681, 5.674], [9.397, 4.352, 7.327], [8.02, 9.25, 11.508], [0.204, 0.345, 11.597], [9.631, 2.908, 12.758], [4.744, 7.74, 11.231], [4.496, 5.73, 12.689], [5.011, 2.874, 6.039], [5.503, 6.865, 5.739], [4.252, 7.87, 5.746], [8.204, 8.396, 10.122], [10.226, 7.26, 13.024], [0.899, 0.893, 10.243], [9.069, 6.907, 8.052], [4.816, 9.271, 5.031], [0.123, 7.471, 10.411], [2.236, 7.311, 12.241], [2.98, 4.106, 10.366], [2.5, 8.381, 8.095], [2.096, 2.129, 6.43], [8.59, 2.023, 6.231], [0.732, 7.869, 11.926], [5.71, 4.23, 5.458], [5.738, 3.947, 8.722], [7.865, 4.403, 10.819], [6.692, 4.72, 11.914], [5.862, 0.776, 10.979], [9.096, 3.466, 11.315], [1.685, 7.072, 7.559], [0.053, 6.23, 5.821], [9.991, 10.393, 5.948], [1.025, 9.971, 6.173], [2.97, 5.733, 10.43], [6.66, 10.376, 8.409], [6.28, 5.552, 6.245], [3.852, 8.416, 7.213], [5.303, 1.534, 5.157], [3.381, 3.003, 6.005], [5.571, 2.79, 7.583], [1.128, 8.597, 5.345], [0.149, 1.634, 12.598], [5.718, 0.02, 5.604], [2.946, 6.941, 5.254], [0.986, 5.339, 20.24], [6.523, 6.498, 19.764], [6.29, 9.246, 22.057], [2.04, 6.466, 15.203], [2.055, 5.972, 17.906], [6.287, 3.999, 22.058], [6.667, 2.72, 18.431], [8.04, 3.673, 23.869], [8.04, 8.924, 23.87], [4.538, 5.113, 22.352], [8.017, 7.746, 19.537], [0.561, 3.985, 16.514], [9.97, 1.13, 19.649], [9.788, 9.247, 22.053], [1.046, 1.23, 23.817], [8.038, 10.362, 22.344], [0.833, 4.082, 18.557], [2.897, 1.737, 19.801], [7.48, 2.216, 15.23], [9.792, 1.272, 21.862], [4.54, 1.23, 23.816], [2.786, 4.0, 22.059], [4.722, 2.636, 19.825], [9.524, 2.803, 18.576], [4.54, 10.36, 22.344], [8.078, 0.465, 20.163], [1.037, 3.67, 23.877], [-0.031, -0.036, 17.995], [3.404, 8.044, 18.601], [6.289, 6.523, 21.867], [2.788, 7.776, 23.448], [9.702, 5.495, 18.311], [2.788, 2.524, 23.444], [4.766, 3.92, 18.214], [9.789, 2.526, 23.445], [4.522, 8.472, 16.08], [0.099, 0.064, 15.981], [1.034, 8.924, 23.871], [1.039, 5.111, 22.351], [9.756, 6.806, 19.787], [1.728, 1.144, 15.439], [2.791, 1.277, 21.856], [9.073, 1.304, 15.906], [2.644, 6.576, 19.719], [4.535, 3.671, 23.872], [8.106, 4.124, 18.117], [1.834, 9.479, 18.528], [9.792, 3.996, 22.058], [8.032, 1.234, 23.814], [0.932, 7.889, 19.664], [1.045, 6.483, 23.82], [1.038, 10.363, 22.343], [6.426, 5.407, 18.093], [2.793, 6.526, 21.864], [2.787, 9.251, 22.062], [9.788, 6.522, 21.867], [8.041, 6.482, 23.822], [9.788, 6.257, 15.396], [6.163, 1.057, 19.628], [6.287, 1.273, 21.858], [4.54, 8.92, 23.87], [6.29, 7.774, 23.449], [4.405, 2.778, 16.618], [7.958, 5.199, 20.225], [9.789, 7.779, 23.446], [4.52, 5.624, 20.009], [4.395, 5.749, 16.644], [6.287, 2.525, 23.442], [8.041, 5.112, 22.349], [4.539, 6.48, 23.826], [8.282, 2.445, 13.501], [4.5, 0.128, 20.291], [10.405, 4.085, 13.578], [6.4, 6.611, 12.638], [6.21, 0.604, 15.332], [6.194, 10.193, 18.068], [6.224, 5.339, 15.662], [0.995, 2.539, 19.927], [4.132, 2.042, 13.728], [5.823, 3.817, 14.393], [3.08, 7.156, 16.622], [5.034, 3.618, 12.726], [2.443, 3.953, 14.683], [8.816, 7.582, 14.437], [7.526, 8.503, 15.897], [3.291, 3.553, 11.842], [2.801, 3.585, 18.604], [6.083, 9.546, 16.342], [7.224, 6.44, 14.401], [0.74, 5.026, 15.031], [1.682, 8.768, 16.684], [0.966, 9.494, 12.057], [1.142, 0.04, 20.265], [7.836, 8.159, 12.696], [9.772, 9.191, 14.86], [3.154, 2.369, 15.232], [7.731, 3.966, 16.202]]}, "run_times": ["melt and quench of 2 cells with the learned potential PET-MAD, 64 runs (169 atoms): 2,224 to 4,476 s each on 4 vCPUs (AMD EPYC, Intel Xeon).", "r²SCAN relaxation, 128 runs (169 atoms): 119 to 1,225 s each on 16 vCPUs (AMD EPYC, Intel Xeon).", "HSE06 single point, 4 runs (169 atoms): 440 to 830 s each on 16 vCPUs (AMD EPYC, Intel Xeon)."]}